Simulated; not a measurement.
{"formula": "ThGeS4", "space_group": "I4_1/amd", "property": "band gap", "method": {"name": "HSE06, without phonons or spin–orbit coupling, but for the values that name the coupling", "program": "dft", "known_error": "In our tests on 150 semiconductors to which it gave 1 to 4 eV, HSE06 missed the measured gap by 0.3 eV on average, and was up to about 1 eV too narrow in ionic ones."}, "notes": ["HSE06's band edges were sought on its k-mesh, at points where the ground state's bands lie at or near their edges, and where its own levels pointed to a narrower gap. So a place that symmetry doesn't fix is usually taken from those bands, and is only rough.", "The change that spin–orbit coupling makes to the gap is from HSE06 made self-consistent with it.", "Coordinates of k are in the reciprocal axes of the conventional cell."], "values": {"band_gap_eV": 1.88, "gap_type": "indirect", "valence_top_at": "near k = (0, 0, 0.33)", "conduction_bottom_at": "Γ", "least_direct_gap_eV": 2.08, "least_direct_gap_at": "Γ", "band_gap_with_spin_orbit_eV": 1.89, "least_direct_gap_with_spin_orbit_eV": 2.02}, "structure": {"origin_choice": 2, "cell": {"a": 8.934, "c": 7.704}, "sites": [["Th", "4a", 0, 0.75, 0.125], ["Ge", "4b", 0, 0.25, 0.375], ["S", "16h", 0, 0.0676, 0.1823]], "relaxed_in": "r²SCAN+rVV10", "starting_structure": "a calculated one from the Alexandria database"}, "ground_state": {"method": "r²SCAN+rVV10", "program": "dft", "energy_above_hull_meV_per_atom": 80, "band_gap_eV": 1.26, "band_gap_with_spin_orbit_eV": 1.27, "magnetic_order": "none"}, "notes_on_the_results": {"notes": ["At their nearest, the two edges' k-points lie 0.27 Å⁻¹ apart."]}, "run_times": {"this_property": ["HSE06 single point with band energies, 2 runs (12 atoms): 8 s (3×3×3 k-mesh, bands at 1 k-point) and 20 s (45 k-points, bands at 5 k-points) on 16 vCPUs.", "HSE06+SOC single point with band energies (12 atoms, 3×3×3 k-mesh, bands at 1 k-point): 92 s on 16 vCPUs (Intel Xeon).", "Together these used 32 vCPU-minutes."]}}